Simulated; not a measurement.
{"formula": "KCu3S2", "space_group": "C2/m", "property": "an insulator's band gap by Slater's half-occupation idea, a semilocal stand-in for GW", "method": {"name": "the DFT-1/2 method, starting from the crystal as relaxed in r²SCAN", "program": "VASP 6.6.1; Quantum ESPRESSO 7.5 for the free atoms' tabulated potentials", "run_in": "PBEsol-1/2", "in_general": "Ferreira, Marques and Teles's method (2008) adds to PBEsol the change in an atom's potential on losing half an electron, cut off to give the widest gap. It is self-consistent, without spin–orbit coupling. Against Tran and Blaha's measured gaps (2017), ours average 0.3 eV too wide for 32 semiconductors (at worst 1.0), and too narrow for five wide-gap oxides (0.5), seven wide-gap halides (1.0), and copper(I) oxide and halides (0.9). Quantum ESPRESSO's atomic code gives that change in the potential, and VASP the levels. Our own scripts trim the change, add it to the PAW data, choose the shells and radii, and find the band edges.", "caveats": ["The compounds of copper(I) that we compared with measurement have much Cu d at the top too. On average the gaps of three halides and an oxide came out 0.9 eV too narrow, and those of six chalcopyrites with S, Se or Te 0.3 eV.", "Its base functional and its rule for d shells were kept here partly because the alternatives overshot measured gaps further, and this crystal may have been among those compared."]}, "notes": ["In plain PBEsol, the valence top's projection on the atoms' orbitals is 60% Cu d and 38% S p. Half an electron was taken from each of Cu 3d and S 3p."], "structure": {"cell": {"a": 14.52, "b": 3.869, "c": 8.246, "beta": 113.04}, "sites": [["K", "4i", 0.1338, 0, 0.0434], ["Cu", "4i", 0.0649, 0, 0.4115], ["Cu", "4i", 0.31, 0, 0.5799], ["Cu", "4i", 0.4061, 0, 0.3614], ["S", "4i", 0.1935, 0, 0.691], ["S", "4i", 0.4774, 0, 0.7589]], "relaxed_in": "r²SCAN", "starting_structure": "a measured one from the Crystallography Open Database"}, "values": {"band_gap_in_PBEsol-1/2_in_eV": 1.65, "excess_of_the_least_direct_gap_over_the_band_gap_in_PBEsol-1/2_in_eV": 0.05}, "notes_on_the_results": {"notes": ["Band gap in PBEsol-1/2, by VASP, on the structure that r²SCAN gave: 1.65 eV, indirect, from the zone-boundary point k = (1, 0, −0.5) to Γ. The least direct gap is 1.71 eV, at Γ. Here k is in the reciprocal axes of the conventional cell.", "The radii were scanned on a coarser k-mesh, where plain PBEsol gives a gap of 0.40 eV. With Cu 3d's potential cut off at 0.91, 1.07 and 1.25 Å, the gap is 1.62, 1.65 and 1.61 eV, against 0.99 without it, so 1.06 Å was taken, at the peak of a curve through those. With S 3p's potential cut off at 1.70, 1.99 and 2.33 Å, the gap is 1.57, 1.65 and 1.58 eV, against 0.81 without it, so 2.00 Å was taken, at the peak of a curve through those.", "With the correction, the projection is 60% Cu d and 39% S p at the valence top, and 25% S s, 20% K s, 19% Cu s, 17% S p and 17% Cu d at the conduction bottom. The compounds of copper(I) that we compared with measurement have much Cu d at the top too. On average the gaps of three halides and an oxide came out 0.9 eV too narrow, and those of six chalcopyrites with S, Se or Te 0.3 eV.", "Band gap in r²SCAN itself, by our DFT code in the ground state: 0.77 eV, indirect, from the zone-boundary point k = (1, 0, −0.5) to Γ."]}, "run_times": {"this_calculation": ["VASP, PBEsol-1/2 ground state and band-edge search, with the coarser runs that choose the correction (12 atoms, 96 k-points): 6.3 min on 16 vCPUs (Intel Xeon)."]}}